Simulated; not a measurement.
{"formula": "Na2Ba2UO2S4", "space_group": "P-1", "property": "Bader charges", "method": {"name": "r²SCAN, with Bader's analysis of the density", "program": "our DFT code", "known_error": "In our tests on over 100 crystals, our DFT code's and VASP's mean charges of an element differed by 0.01 e in the median, and by about 0.3 e at most, in perchlorates, where our DFT code's match a calculation with all the electrons."}, "notes": ["A Bader charge is not an oxidation state: in a salt it's usually smaller, and in an alloy it also counts how the atoms share the space.", "Our own script averages the atoms' charges, and gives any maximum of the density on a bond between two like atoms of a non-metal or metalloid to those atoms.", "The values leave out spin–orbit coupling.", "The remaining notes are on the crystal's structure and ground state.", "The gap in r²SCAN is typically 20 to 30% too narrow, by our tests."], "structure": {"cell": {"a": 6.394, "b": 6.744, "c": 6.793, "alpha": 81.21, "beta": 67.13, "gamma": 72.77}, "sites": [["Na", "2i", 0.1291, 0.4063, 0.2104], ["Ba", "2i", 0.4187, 0.8095, 0.3247], ["U", "1a", 0, 0, 0], ["O", "2i", 0.2353, 0.0845, 0.0445], ["S", "2i", 0.1016, 0.1988, 0.6177], ["S", "2i", 0.319, 0.6576, 0.8196]], "relaxed_in": "r²SCAN", "starting_structure": "a measured one from the Crystallography Open Database"}, "values": {"mean_charges_e": {"Na": 0.87, "Ba": 1.53, "U": 2.58, "O": -1.12, "S": -1.28}, "mean_basin_volumes_Å3": {"Na": 9.6, "Ba": 26.4, "U": 16.1, "O": 15.3, "S": 34.7}}, "ground_state": {"method": "r²SCAN", "program": "our DFT code", "energy_above_hull_meV_per_atom": 0, "magnetic_order": "none"}, "run_times": {"this_property": ["Our DFT code, r²SCAN single point with Bader charges (11 atoms, 150 k-points): 12 s on 16 vCPUs (AMD EPYC)."]}}